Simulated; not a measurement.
{"series": "A free film of monoclinic (P2₁/c) Hf0.5Zr0.5O2 with (010) faces, 6 layers of cations thick, at its crystal's own lattice, with both faces ended alike", "what_changes": "the ending", "about": "These values are gathered from the members' own records, and the series may have further members that aren't given here. A pair of members is compared in the methods that have both. The methods disagree on it if two put it in opposite orders, each by more than any stated margin, and it's otherwise too close to tell if one is within that margin. Signs are counted likewise. A percentage is null where the mean size is within the margin. Agreement between methods doesn't show that they're right.", "quantities": [{"quantity": "the film's gap, in eV", "methods_and_checks": [{"for": ["bare"], "about": "Single points, in VASP unless another code is named, on r²SCAN+rVV10 structures that the learned potential PET-MAD searched, at 0 K with static nuclei. One-shot HSE06 is HSE06's energy and levels on r²SCAN+rVV10's orbitals, without self-consistency. The crystals' ionisation energies in HSE06, one-shot or self-consistent, against 9 from photoemission on oxides and GaN: 7% off on average (our mark is 10%), and 3 are too large in size; the changes between them are 71% off (mark 50%), and 24 of 27 go the right way. This missed our marks. A search with twice the effort, from another seed, found a lower form, by over 0.02 J/m², in 0 of 40 bare films that keep their phase. The largest gain was 0.00 J/m², or 0% of their mean surface energy. The records give the forms so found, but a film with no such start may have missed as much. One-shot gaps are wider than self-consistent ones by 10% in TiO2, 32% in CeO2, and within 5% of them in our other compounds that had both."}, {"for": ["1 × (H2O taken up) on each face", "2 × (H2O taken up) on each face", "3 × (H2O taken up) on each face", "4 × (H2O taken up) on each face", "1 × (HF taken up) on each face", "2 × (HF taken up) on each face", "1 × (HCl taken up) on each face", "2 × (HCl taken up) on each face", "1 × (NH3 taken up) on each face", "2 × (NH3 taken up) on each face", "1 × (O replaced by NH) on each face", "2 × (O replaced by NH) on each face"], "about": "Single points, in VASP unless another code is named, on r²SCAN+rVV10 structures that the learned potential PET-MAD searched, at 0 K with static nuclei. One-shot HSE06 is HSE06's energy and levels on r²SCAN+rVV10's orbitals, without self-consistency. The crystals' ionisation energies in HSE06, one-shot or self-consistent, against 9 from photoemission on oxides and GaN: 7% off on average (our mark is 10%), and 3 are too large in size; the changes between them are 71% off (mark 50%), and 24 of 27 go the right way. This missed our marks. A search with twice the effort, from another seed, found a lower form, by over 0.02 J/m², in 3 of 34 films with an ending or moved ions that keep their phase. The largest gain was 0.09 J/m², or 8% of their mean surface energy. The records give the forms so found, but a film with no such start may have missed as much. With hydrogen on the faces, the levels depend on which of several nearly tied arrangements is lowest. In 33 of our first 94 watered films with several forms, those within 0.1 eV of each other differed by over 0.5 eV in the vacuum's step, and by up to 1.9 eV, or 30% of an ionisation energy. One-shot gaps are wider than self-consistent ones by 10% in TiO2, 32% in CeO2, and within 5% of them in our other compounds that had both."}, {"for": ["1 × (O replaced by 2 F) on each face", "2 × (O replaced by 2 F) on each face", "1 × (O replaced by 2 Cl) on each face", "1 × (3 O replaced by 2 N) on each face", "1 × (O added as a peroxide) on each face", "2 × (O added as a peroxide) on each face"], "about": "Single points, in VASP unless another code is named, on r²SCAN+rVV10 structures that the learned potential PET-MAD searched, at 0 K with static nuclei. One-shot HSE06 is HSE06's energy and levels on r²SCAN+rVV10's orbitals, without self-consistency. The crystals' ionisation energies in HSE06, one-shot or self-consistent, against 9 from photoemission on oxides and GaN: 7% off on average (our mark is 10%), and 3 are too large in size; the changes between them are 71% off (mark 50%), and 24 of 27 go the right way. This missed our marks. A search with twice the effort, from another seed, found a lower form, by over 0.02 J/m², in 3 of 34 films with an ending or moved ions that keep their phase. The largest gain was 0.09 J/m², or 8% of their mean surface energy. The records give the forms so found, but a film with no such start may have missed as much. One-shot gaps are wider than self-consistent ones by 10% in TiO2, 32% in CeO2, and within 5% of them in our other compounds that had both."}], "members": [{"member": "bare", "r²SCAN+rVV10": 4.12, "one-shot HSE06": 5.33, "HSE06": 5.24}, {"member": "1 × (H2O taken up) on each face", "r²SCAN+rVV10": 4.44, "one-shot HSE06": 5.65, "HSE06": 5.54}, {"member": "2 × (H2O taken up) on each face", "r²SCAN+rVV10": 4.4, "one-shot HSE06": 5.59, "HSE06": 5.49}, {"member": "3 × (H2O taken up) on each face", "note": "Some of its molecules are on no cation, and its levels depend on how those are turned, so they aren't compared."}, {"member": "4 × (H2O taken up) on each face", "note": "Some of its molecules are on no cation, and its levels depend on how those are turned, so they aren't compared."}, {"member": "1 × (HF taken up) on each face", "r²SCAN+rVV10": 4.46, "one-shot HSE06": 5.67, "HSE06": 5.56}, {"member": "2 × (HF taken up) on each face", "r²SCAN+rVV10": 4.44, "one-shot HSE06": 5.63, "HSE06": 5.53}, {"member": "1 × (HCl taken up) on each face", "note": "It lies on another cut of the crystal than the one that breaks the fewest bonds, on which it ended higher or left its phase. Its cut leaves part of a rumpled layer on each face, so each of its layers here joins parts of two. Like films may lie on either cut, and a difference between them can be mainly due to that. The bare film that its change counts from lies on another cut of the crystal, so that change includes rearranging the film from one cut to the other.", "r²SCAN+rVV10": 4.51, "one-shot HSE06": 5.7, "HSE06": 5.61}, {"member": "2 × (HCl taken up) on each face", "r²SCAN+rVV10": 3.69, "one-shot HSE06": 4.79, "HSE06": 4.66}, {"member": "1 × (NH3 taken up) on each face", "r²SCAN+rVV10": 4.13, "one-shot HSE06": 5.35, "HSE06": 5.26}, {"member": "2 × (NH3 taken up) on each face", "r²SCAN+rVV10": 3.92, "one-shot HSE06": 4.63, "HSE06": 4.52}, {"member": "1 × (O replaced by 2 F) on each face", "r²SCAN+rVV10": 4.5, "one-shot HSE06": 5.69, "HSE06": 5.59}, {"member": "2 × (O replaced by 2 F) on each face", "r²SCAN+rVV10": 4.42, "one-shot HSE06": 5.62, "HSE06": 5.53}, {"member": "1 × (O replaced by 2 Cl) on each face", "note": "It lies on another cut of the crystal than the one that breaks the fewest bonds, on which it ended higher or left its phase. Its cut leaves part of a rumpled layer on each face, so each of its layers here joins parts of two. Like films may lie on either cut, and a difference between them can be mainly due to that. The bare film that its change counts from lies on another cut of the crystal, so that change includes rearranging the film from one cut to the other.", "r²SCAN+rVV10": 4.36, "one-shot HSE06": 5.51, "HSE06": 5.38}, {"member": "1 × (O replaced by NH) on each face", "r²SCAN+rVV10": 3.47, "one-shot HSE06": 4.49, "HSE06": 4.41}, {"member": "2 × (O replaced by NH) on each face", "r²SCAN+rVV10": 3.86, "one-shot HSE06": 4.91, "HSE06": 4.85}, {"member": "1 × (3 O replaced by 2 N) on each face", "r²SCAN+rVV10": 2.74, "one-shot HSE06": 3.58, "HSE06": 3.49}, {"member": "1 × (O added as a peroxide) on each face", "r²SCAN+rVV10": 3.95, "one-shot HSE06": 5.32, "HSE06": 5.21}, {"member": "2 × (O added as a peroxide) on each face", "r²SCAN+rVV10": 3.63, "one-shot HSE06": 5.01, "HSE06": 4.87}], "agreement": {"margin": 0.05, "all methods": {"on_each_member's_sign": {"agree": 17, "disagree": 0}, "on_each_pair's_order": {"agree": 112, "disagree": 5, "too_close_to_tell": 19}}, "one-shot HSE06 against r²SCAN+rVV10": {"on_each_member's_sign": {"agree": 17, "disagree": 0}, "on_each_pair's_order": {"agree": 112, "disagree": 5, "too_close_to_tell": 19}, "mean_difference": 1.14, "mean_absolute_difference_as_percent_of_the_mean_size": 28.1, "mean_absolute_difference_in_changes_between_members_as_percent_of_their_mean_size": 33.4}, "HSE06 against r²SCAN+rVV10": {"on_each_member's_sign": {"agree": 17, "disagree": 0}, "on_each_pair's_order": {"agree": 113, "disagree": 4, "too_close_to_tell": 19}, "mean_difference": 1.04, "mean_absolute_difference_as_percent_of_the_mean_size": 25.6, "mean_absolute_difference_in_changes_between_members_as_percent_of_their_mean_size": 32.4}}}, {"quantity": "the crystal's ionisation energy through the film's faces, as their mean, in eV", "methods_and_checks": [{"for": ["bare"], "about": "Single points, in VASP unless another code is named, on r²SCAN+rVV10 structures that the learned potential PET-MAD searched, at 0 K with static nuclei. One-shot HSE06 is HSE06's energy and levels on r²SCAN+rVV10's orbitals, without self-consistency. The crystals' ionisation energies in HSE06, one-shot or self-consistent, against 9 from photoemission on oxides and GaN: 7% off on average (our mark is 10%), and 3 are too large in size; the changes between them are 71% off (mark 50%), and 24 of 27 go the right way. This missed our marks. A search with twice the effort, from another seed, found a lower form, by over 0.02 J/m², in 0 of 40 bare films that keep their phase. The largest gain was 0.00 J/m², or 0% of their mean surface energy. The records give the forms so found, but a film with no such start may have missed as much. One-shot gaps are wider than self-consistent ones by 10% in TiO2, 32% in CeO2, and within 5% of them in our other compounds that had both."}, {"for": ["1 × (H2O taken up) on each face", "2 × (H2O taken up) on each face", "3 × (H2O taken up) on each face", "4 × (H2O taken up) on each face", "1 × (HF taken up) on each face", "2 × (HF taken up) on each face", "1 × (HCl taken up) on each face", "2 × (HCl taken up) on each face", "1 × (NH3 taken up) on each face", "2 × (NH3 taken up) on each face", "1 × (O replaced by NH) on each face", "2 × (O replaced by NH) on each face"], "about": "Single points, in VASP unless another code is named, on r²SCAN+rVV10 structures that the learned potential PET-MAD searched, at 0 K with static nuclei. One-shot HSE06 is HSE06's energy and levels on r²SCAN+rVV10's orbitals, without self-consistency. The crystals' ionisation energies in HSE06, one-shot or self-consistent, against 9 from photoemission on oxides and GaN: 7% off on average (our mark is 10%), and 3 are too large in size; the changes between them are 71% off (mark 50%), and 24 of 27 go the right way. This missed our marks. A search with twice the effort, from another seed, found a lower form, by over 0.02 J/m², in 3 of 34 films with an ending or moved ions that keep their phase. The largest gain was 0.09 J/m², or 8% of their mean surface energy. The records give the forms so found, but a film with no such start may have missed as much. With hydrogen on the faces, the levels depend on which of several nearly tied arrangements is lowest. In 33 of our first 94 watered films with several forms, those within 0.1 eV of each other differed by over 0.5 eV in the vacuum's step, and by up to 1.9 eV, or 30% of an ionisation energy. One-shot gaps are wider than self-consistent ones by 10% in TiO2, 32% in CeO2, and within 5% of them in our other compounds that had both."}, {"for": ["1 × (O replaced by 2 F) on each face", "2 × (O replaced by 2 F) on each face", "1 × (O replaced by 2 Cl) on each face", "1 × (3 O replaced by 2 N) on each face", "1 × (O added as a peroxide) on each face", "2 × (O added as a peroxide) on each face"], "about": "Single points, in VASP unless another code is named, on r²SCAN+rVV10 structures that the learned potential PET-MAD searched, at 0 K with static nuclei. One-shot HSE06 is HSE06's energy and levels on r²SCAN+rVV10's orbitals, without self-consistency. The crystals' ionisation energies in HSE06, one-shot or self-consistent, against 9 from photoemission on oxides and GaN: 7% off on average (our mark is 10%), and 3 are too large in size; the changes between them are 71% off (mark 50%), and 24 of 27 go the right way. This missed our marks. A search with twice the effort, from another seed, found a lower form, by over 0.02 J/m², in 3 of 34 films with an ending or moved ions that keep their phase. The largest gain was 0.09 J/m², or 8% of their mean surface energy. The records give the forms so found, but a film with no such start may have missed as much. One-shot gaps are wider than self-consistent ones by 10% in TiO2, 32% in CeO2, and within 5% of them in our other compounds that had both."}], "members": [{"member": "bare", "r²SCAN+rVV10": 8.16, "one-shot HSE06": 8.89, "HSE06": 8.91}, {"member": "1 × (H2O taken up) on each face", "r²SCAN+rVV10": 6.98, "one-shot HSE06": 7.71, "HSE06": 7.71}, {"member": "2 × (H2O taken up) on each face", "r²SCAN+rVV10": 6.0, "one-shot HSE06": 6.74, "HSE06": 6.74}, {"member": "3 × (H2O taken up) on each face", "note": "Some of its molecules are on no cation, and its levels depend on how those are turned, so they aren't compared."}, {"member": "4 × (H2O taken up) on each face", "note": "Some of its molecules are on no cation, and its levels depend on how those are turned, so they aren't compared."}, {"member": "1 × (HF taken up) on each face", "r²SCAN+rVV10": 7.84, "one-shot HSE06": 8.57, "HSE06": 8.59}, {"member": "2 × (HF taken up) on each face", "r²SCAN+rVV10": 7.58, "one-shot HSE06": 8.31, "HSE06": 8.36}, {"member": "1 × (HCl taken up) on each face", "note": "It lies on another cut of the crystal than the one that breaks the fewest bonds, on which it ended higher or left its phase. Its cut leaves part of a rumpled layer on each face, so each of its layers here joins parts of two. Like films may lie on either cut, and a difference between them can be mainly due to that. The bare film that its change counts from lies on another cut of the crystal, so that change includes rearranging the film from one cut to the other.", "r²SCAN+rVV10": 8.35, "one-shot HSE06": 9.08, "HSE06": 9.07}, {"member": "2 × (HCl taken up) on each face", "r²SCAN+rVV10": 8.48, "one-shot HSE06": 9.21, "HSE06": 9.22}, {"member": "1 × (NH3 taken up) on each face", "r²SCAN+rVV10": 5.73, "one-shot HSE06": 6.46, "HSE06": 6.44}, {"member": "2 × (NH3 taken up) on each face", "r²SCAN+rVV10": 4.76, "one-shot HSE06": 5.5, "HSE06": 5.42}, {"member": "1 × (O replaced by 2 F) on each face", "r²SCAN+rVV10": 8.14, "one-shot HSE06": 8.87, "HSE06": 8.91}, {"member": "2 × (O replaced by 2 F) on each face", "r²SCAN+rVV10": 8.63, "one-shot HSE06": 9.36, "HSE06": 9.44}, {"member": "1 × (O replaced by 2 Cl) on each face", "note": "It lies on another cut of the crystal than the one that breaks the fewest bonds, on which it ended higher or left its phase. Its cut leaves part of a rumpled layer on each face, so each of its layers here joins parts of two. Like films may lie on either cut, and a difference between them can be mainly due to that. The bare film that its change counts from lies on another cut of the crystal, so that change includes rearranging the film from one cut to the other.", "r²SCAN+rVV10": 8.8, "one-shot HSE06": 9.53, "HSE06": 9.53}, {"member": "1 × (O replaced by NH) on each face", "r²SCAN+rVV10": 7.03, "one-shot HSE06": 7.77, "HSE06": 7.76}, {"member": "2 × (O replaced by NH) on each face", "r²SCAN+rVV10": 5.84, "one-shot HSE06": 6.57, "HSE06": 6.48}, {"member": "1 × (3 O replaced by 2 N) on each face", "r²SCAN+rVV10": 6.19, "one-shot HSE06": 6.92, "HSE06": 6.77}, {"member": "1 × (O added as a peroxide) on each face", "r²SCAN+rVV10": 8.12, "one-shot HSE06": 8.85, "HSE06": 8.89}, {"member": "2 × (O added as a peroxide) on each face", "r²SCAN+rVV10": 8.18, "one-shot HSE06": 8.91, "HSE06": 8.97}], "agreement": {"margin": 0.05, "all methods": {"on_each_member's_sign": {"agree": 17, "disagree": 0}, "on_each_pair's_order": {"agree": 128, "disagree": 0, "too_close_to_tell": 8}}, "one-shot HSE06 against r²SCAN+rVV10": {"on_each_member's_sign": {"agree": 17, "disagree": 0}, "on_each_pair's_order": {"agree": 130, "disagree": 0, "too_close_to_tell": 6}, "mean_difference": 0.732, "mean_absolute_difference_as_percent_of_the_mean_size": 10.0, "mean_absolute_difference_in_changes_between_members_as_percent_of_their_mean_size": 0.2}, "HSE06 against r²SCAN+rVV10": {"on_each_member's_sign": {"agree": 17, "disagree": 0}, "on_each_pair's_order": {"agree": 128, "disagree": 0, "too_close_to_tell": 8}, "mean_difference": 0.729, "mean_absolute_difference_as_percent_of_the_mean_size": 9.9, "mean_absolute_difference_in_changes_between_members_as_percent_of_their_mean_size": 4.5}}}, {"quantity": "the mean surface stress, in N/m", "methods_and_checks": [{"for": ["bare"], "about": "Single points, in VASP unless another code is named, on r²SCAN+rVV10 structures that the learned potential PET-MAD searched, at 0 K with static nuclei. One-shot HSE06 is HSE06's energy and levels on r²SCAN+rVV10's orbitals, without self-consistency. It hasn't been checked against measurements. A search with twice the effort, from another seed, found a lower form, by over 0.02 J/m², in 0 of 40 bare films that keep their phase. The largest gain was 0.00 J/m², or 0% of their mean surface energy. The records give the forms so found, but a film with no such start may have missed as much."}, {"for": ["1 × (H2O taken up) on each face", "2 × (H2O taken up) on each face", "3 × (H2O taken up) on each face", "4 × (H2O taken up) on each face", "1 × (HF taken up) on each face", "2 × (HF taken up) on each face", "1 × (HCl taken up) on each face", "2 × (HCl taken up) on each face", "1 × (NH3 taken up) on each face", "2 × (NH3 taken up) on each face", "1 × (O replaced by 2 F) on each face", "2 × (O replaced by 2 F) on each face", "1 × (O replaced by 2 Cl) on each face", "1 × (O replaced by NH) on each face", "2 × (O replaced by NH) on each face", "1 × (3 O replaced by 2 N) on each face", "1 × (O added as a peroxide) on each face", "2 × (O added as a peroxide) on each face"], "about": "Single points, in VASP unless another code is named, on r²SCAN+rVV10 structures that the learned potential PET-MAD searched, at 0 K with static nuclei. One-shot HSE06 is HSE06's energy and levels on r²SCAN+rVV10's orbitals, without self-consistency. It hasn't been checked against measurements. A search with twice the effort, from another seed, found a lower form, by over 0.02 J/m², in 3 of 34 films with an ending or moved ions that keep their phase. The largest gain was 0.09 J/m², or 8% of their mean surface energy. The records give the forms so found, but a film with no such start may have missed as much."}], "members": [{"member": "bare", "r²SCAN+rVV10": 2.83}, {"member": "1 × (H2O taken up) on each face", "r²SCAN+rVV10": 0.85}, {"member": "2 × (H2O taken up) on each face", "r²SCAN+rVV10": -0.74}, {"member": "3 × (H2O taken up) on each face", "note": "Some of its molecules are on no cation, and its levels depend on how those are turned, so they aren't compared.", "r²SCAN+rVV10": -1.16}, {"member": "4 × (H2O taken up) on each face", "note": "Some of its molecules are on no cation, and its levels depend on how those are turned, so they aren't compared.", "r²SCAN+rVV10": -0.92}, {"member": "1 × (HF taken up) on each face", "r²SCAN+rVV10": 1.26}, {"member": "2 × (HF taken up) on each face", "r²SCAN+rVV10": -1.1}, {"member": "1 × (HCl taken up) on each face", "note": "It lies on another cut of the crystal than the one that breaks the fewest bonds, on which it ended higher or left its phase. Its cut leaves part of a rumpled layer on each face, so each of its layers here joins parts of two. Like films may lie on either cut, and a difference between them can be mainly due to that. The bare film that its change counts from lies on another cut of the crystal, so that change includes rearranging the film from one cut to the other.", "r²SCAN+rVV10": -1.2}, {"member": "2 × (HCl taken up) on each face", "r²SCAN+rVV10": -2.88}, {"member": "1 × (NH3 taken up) on each face", "r²SCAN+rVV10": 1.84}, {"member": "2 × (NH3 taken up) on each face", "r²SCAN+rVV10": -0.58}, {"member": "1 × (O replaced by 2 F) on each face", "r²SCAN+rVV10": 1.15}, {"member": "2 × (O replaced by 2 F) on each face", "r²SCAN+rVV10": 0.0}, {"member": "1 × (O replaced by 2 Cl) on each face", "note": "It lies on another cut of the crystal than the one that breaks the fewest bonds, on which it ended higher or left its phase. Its cut leaves part of a rumpled layer on each face, so each of its layers here joins parts of two. Like films may lie on either cut, and a difference between them can be mainly due to that. The bare film that its change counts from lies on another cut of the crystal, so that change includes rearranging the film from one cut to the other.", "r²SCAN+rVV10": -0.67}, {"member": "1 × (O replaced by NH) on each face", "r²SCAN+rVV10": 2.21}, {"member": "2 × (O replaced by NH) on each face", "r²SCAN+rVV10": -0.16}, {"member": "1 × (3 O replaced by 2 N) on each face", "r²SCAN+rVV10": -4.14}, {"member": "1 × (O added as a peroxide) on each face", "r²SCAN+rVV10": 2.85}, {"member": "2 × (O added as a peroxide) on each face", "r²SCAN+rVV10": 1.93}]}, {"quantity": "the mean surface energy of its two faces, against free H2O at 0 K, in J/m²", "methods_and_checks": ["Single points, in VASP unless another code is named, on r²SCAN+rVV10 structures that the learned potential PET-MAD searched, at 0 K with static nuclei. One-shot HSE06 is HSE06's energy and levels on r²SCAN+rVV10's orbitals, without self-consistency. r²SCAN+rVV10's adsorption energies of water, with no vibrations, against 10 heats measured on oxides' powders: 39% off on average (our mark is 25%), and 10 are too large in size; the changes between them are 59% off (mark 50%), and 26 of 33 go the right way. This missed our marks. r²SCAN+rVV10's adsorption energies of water and ammonia, with no vibrations, against 6 from thermal desorption off single faces of TiO2 and MgO: 24% off on average (our mark is 25%), and 5 are too large in size; the changes between them are 40% off (mark 50%), and 6 of 6 go the right way. This met our marks. r²SCAN+rVV10's surface energies with water, against 7 measured on powders: 62% off on average (our mark is 25%), and 0 are too large in size; the changes between them are 92% off (mark 50%), and 13 of 17 go the right way. This missed our marks. A search with twice the effort, from another seed, found a lower form, by over 0.02 J/m², in 3 of 34 films with an ending or moved ions that keep their phase. The largest gain was 0.09 J/m², or 8% of their mean surface energy. The records give the forms so found, but a film with no such start may have missed as much."], "members": [{"member": "1 × (H2O taken up) on each face", "r²SCAN+rVV10": 0.79, "r²SCAN": 0.649, "PBEsol": 0.597, "LDA": 0.574, "one-shot HSE06": 0.642, "HSE06": 0.638}, {"member": "2 × (H2O taken up) on each face", "r²SCAN+rVV10": -0.162, "r²SCAN": -0.201, "PBEsol": -0.232, "LDA": -0.534, "one-shot HSE06": -0.091, "HSE06": -0.096}, {"member": "3 × (H2O taken up) on each face", "note": "Some of its molecules are on no cation, and its levels depend on how those are turned, so they aren't compared.", "r²SCAN+rVV10": -0.598, "r²SCAN": -0.575, "PBEsol": -0.621, "LDA": -1.095, "one-shot HSE06": -0.394, "HSE06": -0.402}, {"member": "4 × (H2O taken up) on each face", "note": "Some of its molecules are on no cation, and its levels depend on how those are turned, so they aren't compared.", "r²SCAN+rVV10": -1.082, "r²SCAN": -0.994, "PBEsol": -1.117, "LDA": -1.788, "one-shot HSE06": -0.745, "HSE06": -0.759}], "agreement": {"margin": 0.02, "all methods": {"on_each_member's_sign": {"agree": 4, "disagree": 0}, "on_each_pair's_order": {"agree": 6, "disagree": 0}}, "r²SCAN against r²SCAN+rVV10": {"on_each_member's_sign": {"agree": 4, "disagree": 0}, "on_each_pair's_order": {"agree": 6, "disagree": 0}, "mean_difference": -0.0172, "mean_absolute_difference_as_percent_of_the_mean_size": 11.1, "mean_absolute_difference_in_changes_between_members_as_percent_of_their_mean_size": 12.4}, "PBEsol against r²SCAN+rVV10": {"on_each_member's_sign": {"agree": 4, "disagree": 0}, "on_each_pair's_order": {"agree": 6, "disagree": 0}, "mean_difference": -0.0803, "mean_absolute_difference_as_percent_of_the_mean_size": 12.2, "mean_absolute_difference_in_changes_between_members_as_percent_of_their_mean_size": 9.0}, "LDA against r²SCAN+rVV10": {"on_each_member's_sign": {"agree": 4, "disagree": 0}, "on_each_pair's_order": {"agree": 6, "disagree": 0}, "mean_difference": -0.448, "mean_absolute_difference_as_percent_of_the_mean_size": 68.0, "mean_absolute_difference_in_changes_between_members_as_percent_of_their_mean_size": 26.4}, "one-shot HSE06 against r²SCAN+rVV10": {"on_each_member's_sign": {"agree": 4, "disagree": 0}, "on_each_pair's_order": {"agree": 6, "disagree": 0}, "mean_difference": 0.116, "mean_absolute_difference_as_percent_of_the_mean_size": 28.9, "mean_absolute_difference_in_changes_between_members_as_percent_of_their_mean_size": 26.2}, "HSE06 against r²SCAN+rVV10": {"on_each_member's_sign": {"agree": 4, "disagree": 0}, "on_each_pair's_order": {"agree": 6, "disagree": 0}, "mean_difference": 0.108, "mean_absolute_difference_as_percent_of_the_mean_size": 28.0, "mean_absolute_difference_in_changes_between_members_as_percent_of_their_mean_size": 25.7}}}, {"quantity": "the film's energy over the compound's usual crystal, against free H2O at 0 K, in meV per cation", "methods_and_checks": ["Single points, in VASP unless another code is named, on r²SCAN+rVV10 structures that the learned potential PET-MAD searched, at 0 K with static nuclei. One-shot HSE06 is HSE06's energy and levels on r²SCAN+rVV10's orbitals, without self-consistency. r²SCAN+rVV10's adsorption energies of water, with no vibrations, against 10 heats measured on oxides' powders: 39% off on average (our mark is 25%), and 10 are too large in size; the changes between them are 59% off (mark 50%), and 26 of 33 go the right way. This missed our marks. r²SCAN+rVV10's adsorption energies of water and ammonia, with no vibrations, against 6 from thermal desorption off single faces of TiO2 and MgO: 24% off on average (our mark is 25%), and 5 are too large in size; the changes between them are 40% off (mark 50%), and 6 of 6 go the right way. This met our marks. r²SCAN+rVV10's surface energies with water, against 7 measured on powders: 62% off on average (our mark is 25%), and 0 are too large in size; the changes between them are 92% off (mark 50%), and 13 of 17 go the right way. This missed our marks. A search with twice the effort, from another seed, found a lower form, by over 0.02 J/m², in 3 of 34 films with an ending or moved ions that keep their phase. The largest gain was 0.09 J/m², or 8% of their mean surface energy. The records give the forms so found, but a film with no such start may have missed as much."], "members": [{"member": "1 × (H2O taken up) on each face", "r²SCAN+rVV10": 218.3, "r²SCAN": 179.4, "PBEsol": 164.8, "LDA": 158.5, "one-shot HSE06": 177.4, "HSE06": 176.3}, {"member": "2 × (H2O taken up) on each face", "r²SCAN+rVV10": -44.9, "r²SCAN": -55.6, "PBEsol": -64.0, "LDA": -147.4, "one-shot HSE06": -25.1, "HSE06": -26.5}, {"member": "3 × (H2O taken up) on each face", "note": "Some of its molecules are on no cation, and its levels depend on how those are turned, so they aren't compared.", "r²SCAN+rVV10": -165.3, "r²SCAN": -158.8, "PBEsol": -171.7, "LDA": -302.6, "one-shot HSE06": -108.8, "HSE06": -111.0}, {"member": "4 × (H2O taken up) on each face", "note": "Some of its molecules are on no cation, and its levels depend on how those are turned, so they aren't compared.", "r²SCAN+rVV10": -298.8, "r²SCAN": -274.7, "PBEsol": -308.7, "LDA": -494.1, "one-shot HSE06": -205.9, "HSE06": -209.6}], "agreement": {"margin": 3.0, "all methods": {"on_each_member's_sign": {"agree": 4, "disagree": 0}, "on_each_pair's_order": {"agree": 6, "disagree": 0}}, "r²SCAN against r²SCAN+rVV10": {"on_each_member's_sign": {"agree": 4, "disagree": 0}, "on_each_pair's_order": {"agree": 6, "disagree": 0}, "mean_difference": -4.75, "mean_absolute_difference_as_percent_of_the_mean_size": 11.0, "mean_absolute_difference_in_changes_between_members_as_percent_of_their_mean_size": 12.3}, "PBEsol against r²SCAN+rVV10": {"on_each_member's_sign": {"agree": 4, "disagree": 0}, "on_each_pair's_order": {"agree": 6, "disagree": 0}, "mean_difference": -22.2, "mean_absolute_difference_as_percent_of_the_mean_size": 12.2, "mean_absolute_difference_in_changes_between_members_as_percent_of_their_mean_size": 9.0}, "LDA against r²SCAN+rVV10": {"on_each_member's_sign": {"agree": 4, "disagree": 0}, "on_each_pair's_order": {"agree": 6, "disagree": 0}, "mean_difference": -124.0, "mean_absolute_difference_as_percent_of_the_mean_size": 68.0, "mean_absolute_difference_in_changes_between_members_as_percent_of_their_mean_size": 26.4}, "one-shot HSE06 against r²SCAN+rVV10": {"on_each_member's_sign": {"agree": 4, "disagree": 0}, "on_each_pair's_order": {"agree": 6, "disagree": 0}, "mean_difference": 32.1, "mean_absolute_difference_as_percent_of_the_mean_size": 28.9, "mean_absolute_difference_in_changes_between_members_as_percent_of_their_mean_size": 26.2}, "HSE06 against r²SCAN+rVV10": {"on_each_member's_sign": {"agree": 4, "disagree": 0}, "on_each_pair's_order": {"agree": 6, "disagree": 0}, "mean_difference": 30.0, "mean_absolute_difference_as_percent_of_the_mean_size": 28.0, "mean_absolute_difference_in_changes_between_members_as_percent_of_their_mean_size": 25.7}}}, {"quantity": "the energy of the change from the bare film, against free H2O at 0 K, in eV for each (H2O taken up)", "methods_and_checks": ["Single points, in VASP unless another code is named, on r²SCAN+rVV10 structures that the learned potential PET-MAD searched, at 0 K with static nuclei. One-shot HSE06 is HSE06's energy and levels on r²SCAN+rVV10's orbitals, without self-consistency. r²SCAN+rVV10's adsorption energies of water, with no vibrations, against 10 heats measured on oxides' powders: 39% off on average (our mark is 25%), and 10 are too large in size; the changes between them are 59% off (mark 50%), and 26 of 33 go the right way. This missed our marks. r²SCAN+rVV10's adsorption energies of water and ammonia, with no vibrations, against 6 from thermal desorption off single faces of TiO2 and MgO: 24% off on average (our mark is 25%), and 5 are too large in size; the changes between them are 40% off (mark 50%), and 6 of 6 go the right way. This met our marks. r²SCAN+rVV10's surface energies with water, against 7 measured on powders: 62% off on average (our mark is 25%), and 0 are too large in size; the changes between them are 92% off (mark 50%), and 13 of 17 go the right way. This missed our marks. A search with twice the effort, from another seed, found a lower form, by over 0.02 J/m², in 3 of 34 films with an ending or moved ions that keep their phase. The largest gain was 0.09 J/m², or 8% of their mean surface energy. The records give the forms so found, but a film with no such start may have missed as much."], "members": [{"member": "1 × (H2O taken up) on each face", "r²SCAN+rVV10": -1.488, "r²SCAN": -1.352, "PBEsol": -1.325, "LDA": -1.78, "one-shot HSE06": -1.183, "HSE06": -1.189}, {"member": "2 × (H2O taken up) on each face", "r²SCAN+rVV10": -1.534, "r²SCAN": -1.381, "PBEsol": -1.349, "LDA": -1.808, "one-shot HSE06": -1.199, "HSE06": -1.203}, {"member": "3 × (H2O taken up) on each face", "note": "Some of its molecules are on no cation, and its levels depend on how those are turned, so they aren't compared.", "r²SCAN+rVV10": -1.263, "r²SCAN": -1.127, "PBEsol": -1.115, "LDA": -1.516, "one-shot HSE06": -0.967, "HSE06": -0.971}, {"member": "4 × (H2O taken up) on each face", "note": "Some of its molecules are on no cation, and its levels depend on how those are turned, so they aren't compared.", "r²SCAN+rVV10": -1.148, "r²SCAN": -1.019, "PBEsol": -1.042, "LDA": -1.424, "one-shot HSE06": -0.871, "HSE06": -0.876}], "agreement": {"margin": 0.03, "all methods": {"on_each_member's_sign": {"agree": 4, "disagree": 0}, "on_each_pair's_order": {"agree": 5, "disagree": 0, "too_close_to_tell": 1}}, "r²SCAN against r²SCAN+rVV10": {"on_each_member's_sign": {"agree": 4, "disagree": 0}, "on_each_pair's_order": {"agree": 5, "disagree": 0, "too_close_to_tell": 1}, "mean_difference": 0.138, "mean_absolute_difference_as_percent_of_the_mean_size": 10.2, "mean_absolute_difference_in_changes_between_members_as_percent_of_their_mean_size": 5.2}, "PBEsol against r²SCAN+rVV10": {"on_each_member's_sign": {"agree": 4, "disagree": 0}, "on_each_pair's_order": {"agree": 5, "disagree": 0, "too_close_to_tell": 1}, "mean_difference": 0.15, "mean_absolute_difference_as_percent_of_the_mean_size": 11.1, "mean_absolute_difference_in_changes_between_members_as_percent_of_their_mean_size": 18.2}, "LDA against r²SCAN+rVV10": {"on_each_member's_sign": {"agree": 4, "disagree": 0}, "on_each_pair's_order": {"agree": 5, "disagree": 0, "too_close_to_tell": 1}, "mean_difference": -0.274, "mean_absolute_difference_as_percent_of_the_mean_size": 20.2, "mean_absolute_difference_in_changes_between_members_as_percent_of_their_mean_size": 8.6}, "one-shot HSE06 against r²SCAN+rVV10": {"on_each_member's_sign": {"agree": 4, "disagree": 0}, "on_each_pair's_order": {"agree": 5, "disagree": 0, "too_close_to_tell": 1}, "mean_difference": 0.303, "mean_absolute_difference_as_percent_of_the_mean_size": 22.3, "mean_absolute_difference_in_changes_between_members_as_percent_of_their_mean_size": 13.2}, "HSE06 against r²SCAN+rVV10": {"on_each_member's_sign": {"agree": 4, "disagree": 0}, "on_each_pair's_order": {"agree": 5, "disagree": 0, "too_close_to_tell": 1}, "mean_difference": 0.298, "mean_absolute_difference_as_percent_of_the_mean_size": 22.0, "mean_absolute_difference_in_changes_between_members_as_percent_of_their_mean_size": 13.3}}}, {"quantity": "the mean surface energy of its two faces, against free HF at 0 K, in J/m²", "methods_and_checks": ["Single points, in VASP unless another code is named, on r²SCAN+rVV10 structures that the learned potential PET-MAD searched, at 0 K with static nuclei. One-shot HSE06 is HSE06's energy and levels on r²SCAN+rVV10's orbitals, without self-consistency. It hasn't been checked against measurements. A search with twice the effort, from another seed, found a lower form, by over 0.02 J/m², in 3 of 34 films with an ending or moved ions that keep their phase. The largest gain was 0.09 J/m², or 8% of their mean surface energy. The records give the forms so found, but a film with no such start may have missed as much."], "members": [{"member": "1 × (HF taken up) on each face", "r²SCAN+rVV10": 0.47, "r²SCAN": 0.306, "PBEsol": 0.312, "LDA": 0.32, "one-shot HSE06": 0.313, "HSE06": 0.31}, {"member": "2 × (HF taken up) on each face", "r²SCAN+rVV10": -0.863, "r²SCAN": -0.949, "PBEsol": -0.861, "LDA": -1.108, "one-shot HSE06": -0.833, "HSE06": -0.838}], "agreement": {"margin": 0.02, "all methods": {"on_each_member's_sign": {"agree": 2, "disagree": 0}, "on_each_pair's_order": {"agree": 1, "disagree": 0}}, "r²SCAN against r²SCAN+rVV10": {"on_each_member's_sign": {"agree": 2, "disagree": 0}, "on_each_pair's_order": {"agree": 1, "disagree": 0}, "mean_difference": -0.125, "mean_absolute_difference_as_percent_of_the_mean_size": 18.8, "mean_absolute_difference_in_changes_between_members_as_percent_of_their_mean_size": 5.9}, "PBEsol against r²SCAN+rVV10": {"on_each_member's_sign": {"agree": 2, "disagree": 0}, "on_each_pair's_order": {"agree": 1, "disagree": 0}, "mean_difference": -0.078, "mean_absolute_difference_as_percent_of_the_mean_size": 12.0, "mean_absolute_difference_in_changes_between_members_as_percent_of_their_mean_size": 12.0}, "LDA against r²SCAN+rVV10": {"on_each_member's_sign": {"agree": 2, "disagree": 0}, "on_each_pair's_order": {"agree": 1, "disagree": 0}, "mean_difference": -0.198, "mean_absolute_difference_as_percent_of_the_mean_size": 29.6, "mean_absolute_difference_in_changes_between_members_as_percent_of_their_mean_size": 7.1}, "one-shot HSE06 against r²SCAN+rVV10": {"on_each_member's_sign": {"agree": 2, "disagree": 0}, "on_each_pair's_order": {"agree": 1, "disagree": 0}, "mean_difference": -0.0635, "mean_absolute_difference_as_percent_of_the_mean_size": 14.0, "mean_absolute_difference_in_changes_between_members_as_percent_of_their_mean_size": 14.0}, "HSE06 against r²SCAN+rVV10": {"on_each_member's_sign": {"agree": 2, "disagree": 0}, "on_each_pair's_order": {"agree": 1, "disagree": 0}, "mean_difference": -0.0675, "mean_absolute_difference_as_percent_of_the_mean_size": 13.9, "mean_absolute_difference_in_changes_between_members_as_percent_of_their_mean_size": 13.9}}}, {"quantity": "the film's energy over the compound's usual crystal, against free HF at 0 K, in meV per cation", "methods_and_checks": ["Single points, in VASP unless another code is named, on r²SCAN+rVV10 structures that the learned potential PET-MAD searched, at 0 K with static nuclei. One-shot HSE06 is HSE06's energy and levels on r²SCAN+rVV10's orbitals, without self-consistency. It hasn't been checked against measurements. A search with twice the effort, from another seed, found a lower form, by over 0.02 J/m², in 3 of 34 films with an ending or moved ions that keep their phase. The largest gain was 0.09 J/m², or 8% of their mean surface energy. The records give the forms so found, but a film with no such start may have missed as much."], "members": [{"member": "1 × (HF taken up) on each face", "r²SCAN+rVV10": 129.8, "r²SCAN": 84.7, "PBEsol": 86.2, "LDA": 88.3, "one-shot HSE06": 86.6, "HSE06": 85.7}, {"member": "2 × (HF taken up) on each face", "r²SCAN+rVV10": -238.6, "r²SCAN": -262.1, "PBEsol": -237.8, "LDA": -306.0, "one-shot HSE06": -230.3, "HSE06": -231.5}], "agreement": {"margin": 3.0, "all methods": {"on_each_member's_sign": {"agree": 2, "disagree": 0}, "on_each_pair's_order": {"agree": 1, "disagree": 0}}, "r²SCAN against r²SCAN+rVV10": {"on_each_member's_sign": {"agree": 2, "disagree": 0}, "on_each_pair's_order": {"agree": 1, "disagree": 0}, "mean_difference": -34.3, "mean_absolute_difference_as_percent_of_the_mean_size": 18.6, "mean_absolute_difference_in_changes_between_members_as_percent_of_their_mean_size": 5.9}, "PBEsol against r²SCAN+rVV10": {"on_each_member's_sign": {"agree": 2, "disagree": 0}, "on_each_pair's_order": {"agree": 1, "disagree": 0}, "mean_difference": -21.4, "mean_absolute_difference_as_percent_of_the_mean_size": 12.1, "mean_absolute_difference_in_changes_between_members_as_percent_of_their_mean_size": 12.1}, "LDA against r²SCAN+rVV10": {"on_each_member's_sign": {"agree": 2, "disagree": 0}, "on_each_pair's_order": {"agree": 1, "disagree": 0}, "mean_difference": -54.5, "mean_absolute_difference_as_percent_of_the_mean_size": 29.6, "mean_absolute_difference_in_changes_between_members_as_percent_of_their_mean_size": 7.0}, "one-shot HSE06 against r²SCAN+rVV10": {"on_each_member's_sign": {"agree": 2, "disagree": 0}, "on_each_pair's_order": {"agree": 1, "disagree": 0}, "mean_difference": -17.5, "mean_absolute_difference_as_percent_of_the_mean_size": 14.0, "mean_absolute_difference_in_changes_between_members_as_percent_of_their_mean_size": 14.0}, "HSE06 against r²SCAN+rVV10": {"on_each_member's_sign": {"agree": 2, "disagree": 0}, "on_each_pair's_order": {"agree": 1, "disagree": 0}, "mean_difference": -18.5, "mean_absolute_difference_as_percent_of_the_mean_size": 13.9, "mean_absolute_difference_in_changes_between_members_as_percent_of_their_mean_size": 13.9}}}, {"quantity": "the energy of the change from the bare film, against free HF at 0 K, in eV for each (HF taken up)", "methods_and_checks": ["Single points, in VASP unless another code is named, on r²SCAN+rVV10 structures that the learned potential PET-MAD searched, at 0 K with static nuclei. One-shot HSE06 is HSE06's energy and levels on r²SCAN+rVV10's orbitals, without self-consistency. It hasn't been checked against measurements. A search with twice the effort, from another seed, found a lower form, by over 0.02 J/m², in 3 of 34 films with an ending or moved ions that keep their phase. The largest gain was 0.09 J/m², or 8% of their mean surface energy. The records give the forms so found, but a film with no such start may have missed as much."], "members": [{"member": "1 × (HF taken up) on each face", "r²SCAN+rVV10": -2.019, "r²SCAN": -1.92, "PBEsol": -1.797, "LDA": -2.201, "one-shot HSE06": -1.728, "HSE06": -1.732}, {"member": "2 × (HF taken up) on each face", "r²SCAN+rVV10": -2.115, "r²SCAN": -2.0, "PBEsol": -1.871, "LDA": -2.284, "one-shot HSE06": -1.815, "HSE06": -1.818}], "agreement": {"margin": 0.03, "all methods": {"on_each_member's_sign": {"agree": 2, "disagree": 0}, "on_each_pair's_order": {"agree": 1, "disagree": 0}}, "r²SCAN against r²SCAN+rVV10": {"on_each_member's_sign": {"agree": 2, "disagree": 0}, "on_each_pair's_order": {"agree": 1, "disagree": 0}, "mean_difference": 0.107, "mean_absolute_difference_as_percent_of_the_mean_size": 5.2, "mean_absolute_difference_in_changes_between_members_as_percent_of_their_mean_size": 16.7}, "PBEsol against r²SCAN+rVV10": {"on_each_member's_sign": {"agree": 2, "disagree": 0}, "on_each_pair's_order": {"agree": 1, "disagree": 0}, "mean_difference": 0.233, "mean_absolute_difference_as_percent_of_the_mean_size": 11.3, "mean_absolute_difference_in_changes_between_members_as_percent_of_their_mean_size": 22.9}, "LDA against r²SCAN+rVV10": {"on_each_member's_sign": {"agree": 2, "disagree": 0}, "on_each_pair's_order": {"agree": 1, "disagree": 0}, "mean_difference": -0.175, "mean_absolute_difference_as_percent_of_the_mean_size": 8.5, "mean_absolute_difference_in_changes_between_members_as_percent_of_their_mean_size": 13.5}, "one-shot HSE06 against r²SCAN+rVV10": {"on_each_member's_sign": {"agree": 2, "disagree": 0}, "on_each_pair's_order": {"agree": 1, "disagree": 0}, "mean_difference": 0.296, "mean_absolute_difference_as_percent_of_the_mean_size": 14.3, "mean_absolute_difference_in_changes_between_members_as_percent_of_their_mean_size": 9.4}, "HSE06 against r²SCAN+rVV10": {"on_each_member's_sign": {"agree": 2, "disagree": 0}, "on_each_pair's_order": {"agree": 1, "disagree": 0}, "mean_difference": 0.292, "mean_absolute_difference_as_percent_of_the_mean_size": 14.1, "mean_absolute_difference_in_changes_between_members_as_percent_of_their_mean_size": 10.4}}}, {"quantity": "the mean surface energy of its two faces, against free HCl at 0 K, in J/m²", "methods_and_checks": ["Single points, in VASP unless another code is named, on r²SCAN+rVV10 structures that the learned potential PET-MAD searched, at 0 K with static nuclei. One-shot HSE06 is HSE06's energy and levels on r²SCAN+rVV10's orbitals, without self-consistency. It hasn't been checked against measurements. A search with twice the effort, from another seed, found a lower form, by over 0.02 J/m², in 3 of 34 films with an ending or moved ions that keep their phase. The largest gain was 0.09 J/m², or 8% of their mean surface energy. The records give the forms so found, but a film with no such start may have missed as much."], "members": [{"member": "1 × (HCl taken up) on each face", "note": "It lies on another cut of the crystal than the one that breaks the fewest bonds, on which it ended higher or left its phase. Its cut leaves part of a rumpled layer on each face, so each of its layers here joins parts of two. Like films may lie on either cut, and a difference between them can be mainly due to that. The bare film that its change counts from lies on another cut of the crystal, so that change includes rearranging the film from one cut to the other.", "r²SCAN+rVV10": 0.599, "r²SCAN": 0.436, "PBEsol": 0.386, "LDA": 0.456, "one-shot HSE06": 0.328, "HSE06": 0.324}, {"member": "2 × (HCl taken up) on each face", "r²SCAN+rVV10": -0.131, "r²SCAN": -0.103, "PBEsol": -0.177, "LDA": -0.458, "one-shot HSE06": -0.031, "HSE06": -0.035}], "agreement": {"margin": 0.02, "all methods": {"on_each_member's_sign": {"agree": 2, "disagree": 0}, "on_each_pair's_order": {"agree": 1, "disagree": 0}}, "r²SCAN against r²SCAN+rVV10": {"on_each_member's_sign": {"agree": 2, "disagree": 0}, "on_each_pair's_order": {"agree": 1, "disagree": 0}, "mean_difference": -0.0675, "mean_absolute_difference_as_percent_of_the_mean_size": 26.2, "mean_absolute_difference_in_changes_between_members_as_percent_of_their_mean_size": 26.2}, "PBEsol against r²SCAN+rVV10": {"on_each_member's_sign": {"agree": 2, "disagree": 0}, "on_each_pair's_order": {"agree": 1, "disagree": 0}, "mean_difference": -0.129, "mean_absolute_difference_as_percent_of_the_mean_size": 35.5, "mean_absolute_difference_in_changes_between_members_as_percent_of_their_mean_size": 22.9}, "LDA against r²SCAN+rVV10": {"on_each_member's_sign": {"agree": 2, "disagree": 0}, "on_each_pair's_order": {"agree": 1, "disagree": 0}, "mean_difference": -0.235, "mean_absolute_difference_as_percent_of_the_mean_size": 64.4, "mean_absolute_difference_in_changes_between_members_as_percent_of_their_mean_size": 25.2}, "one-shot HSE06 against r²SCAN+rVV10": {"on_each_member's_sign": {"agree": 2, "disagree": 0}, "on_each_pair's_order": {"agree": 1, "disagree": 0}, "mean_difference": -0.0855, "mean_absolute_difference_as_percent_of_the_mean_size": 50.8, "mean_absolute_difference_in_changes_between_members_as_percent_of_their_mean_size": 50.8}, "HSE06 against r²SCAN+rVV10": {"on_each_member's_sign": {"agree": 2, "disagree": 0}, "on_each_pair's_order": {"agree": 1, "disagree": 0}, "mean_difference": -0.0895, "mean_absolute_difference_as_percent_of_the_mean_size": 50.8, "mean_absolute_difference_in_changes_between_members_as_percent_of_their_mean_size": 50.8}}}, {"quantity": "the film's energy over the compound's usual crystal, against free HCl at 0 K, in meV per cation", "methods_and_checks": ["Single points, in VASP unless another code is named, on r²SCAN+rVV10 structures that the learned potential PET-MAD searched, at 0 K with static nuclei. One-shot HSE06 is HSE06's energy and levels on r²SCAN+rVV10's orbitals, without self-consistency. It hasn't been checked against measurements. A search with twice the effort, from another seed, found a lower form, by over 0.02 J/m², in 3 of 34 films with an ending or moved ions that keep their phase. The largest gain was 0.09 J/m², or 8% of their mean surface energy. The records give the forms so found, but a film with no such start may have missed as much."], "members": [{"member": "1 × (HCl taken up) on each face", "note": "It lies on another cut of the crystal than the one that breaks the fewest bonds, on which it ended higher or left its phase. Its cut leaves part of a rumpled layer on each face, so each of its layers here joins parts of two. Like films may lie on either cut, and a difference between them can be mainly due to that. The bare film that its change counts from lies on another cut of the crystal, so that change includes rearranging the film from one cut to the other.", "r²SCAN+rVV10": 165.6, "r²SCAN": 120.6, "PBEsol": 106.6, "LDA": 125.9, "one-shot HSE06": 90.5, "HSE06": 89.4}, {"member": "2 × (HCl taken up) on each face", "r²SCAN+rVV10": -36.2, "r²SCAN": -28.5, "PBEsol": -48.9, "LDA": -126.5, "one-shot HSE06": -8.4, "HSE06": -9.8}], "agreement": {"margin": 3.0, "all methods": {"on_each_member's_sign": {"agree": 2, "disagree": 0}, "on_each_pair's_order": {"agree": 1, "disagree": 0}}, "r²SCAN against r²SCAN+rVV10": {"on_each_member's_sign": {"agree": 2, "disagree": 0}, "on_each_pair's_order": {"agree": 1, "disagree": 0}, "mean_difference": -18.6, "mean_absolute_difference_as_percent_of_the_mean_size": 26.1, "mean_absolute_difference_in_changes_between_members_as_percent_of_their_mean_size": 26.1}, "PBEsol against r²SCAN+rVV10": {"on_each_member's_sign": {"agree": 2, "disagree": 0}, "on_each_pair's_order": {"agree": 1, "disagree": 0}, "mean_difference": -35.8, "mean_absolute_difference_as_percent_of_the_mean_size": 35.5, "mean_absolute_difference_in_changes_between_members_as_percent_of_their_mean_size": 22.9}, "LDA against r²SCAN+rVV10": {"on_each_member's_sign": {"agree": 2, "disagree": 0}, "on_each_pair's_order": {"agree": 1, "disagree": 0}, "mean_difference": -65.0, "mean_absolute_difference_as_percent_of_the_mean_size": 64.4, "mean_absolute_difference_in_changes_between_members_as_percent_of_their_mean_size": 25.1}, "one-shot HSE06 against r²SCAN+rVV10": {"on_each_member's_sign": {"agree": 2, "disagree": 0}, "on_each_pair's_order": {"agree": 1, "disagree": 0}, "mean_difference": -23.6, "mean_absolute_difference_as_percent_of_the_mean_size": 51.0, "mean_absolute_difference_in_changes_between_members_as_percent_of_their_mean_size": 51.0}, "HSE06 against r²SCAN+rVV10": {"on_each_member's_sign": {"agree": 2, "disagree": 0}, "on_each_pair's_order": {"agree": 1, "disagree": 0}, "mean_difference": -24.9, "mean_absolute_difference_as_percent_of_the_mean_size": 50.8, "mean_absolute_difference_in_changes_between_members_as_percent_of_their_mean_size": 50.8}}}, {"quantity": "the energy of the change from the bare film, against free HCl at 0 K, in eV for each (HCl taken up)", "methods_and_checks": ["Single points, in VASP unless another code is named, on r²SCAN+rVV10 structures that the learned potential PET-MAD searched, at 0 K with static nuclei. One-shot HSE06 is HSE06's energy and levels on r²SCAN+rVV10's orbitals, without self-consistency. It hasn't been checked against measurements. A search with twice the effort, from another seed, found a lower form, by over 0.02 J/m², in 3 of 34 films with an ending or moved ions that keep their phase. The largest gain was 0.09 J/m², or 8% of their mean surface energy. The records give the forms so found, but a film with no such start may have missed as much."], "members": [{"member": "1 × (HCl taken up) on each face", "note": "It lies on another cut of the crystal than the one that breaks the fewest bonds, on which it ended higher or left its phase. Its cut leaves part of a rumpled layer on each face, so each of its layers here joins parts of two. Like films may lie on either cut, and a difference between them can be mainly due to that. The bare film that its change counts from lies on another cut of the crystal, so that change includes rearranging the film from one cut to the other.", "r²SCAN+rVV10": -1.805, "r²SCAN": -1.705, "PBEsol": -1.675, "LDA": -1.976, "one-shot HSE06": -1.704, "HSE06": -1.71}, {"member": "2 × (HCl taken up) on each face", "r²SCAN+rVV10": -1.508, "r²SCAN": -1.3, "PBEsol": -1.304, "LDA": -1.745, "one-shot HSE06": -1.149, "HSE06": -1.152}], "agreement": {"margin": 0.03, "all methods": {"on_each_member's_sign": {"agree": 2, "disagree": 0}, "on_each_pair's_order": {"agree": 1, "disagree": 0}}, "r²SCAN against r²SCAN+rVV10": {"on_each_member's_sign": {"agree": 2, "disagree": 0}, "on_each_pair's_order": {"agree": 1, "disagree": 0}, "mean_difference": 0.154, "mean_absolute_difference_as_percent_of_the_mean_size": 9.3, "mean_absolute_difference_in_changes_between_members_as_percent_of_their_mean_size": 36.4}, "PBEsol against r²SCAN+rVV10": {"on_each_member's_sign": {"agree": 2, "disagree": 0}, "on_each_pair's_order": {"agree": 1, "disagree": 0}, "mean_difference": 0.167, "mean_absolute_difference_as_percent_of_the_mean_size": 10.1, "mean_absolute_difference_in_changes_between_members_as_percent_of_their_mean_size": 24.9}, "LDA against r²SCAN+rVV10": {"on_each_member's_sign": {"agree": 2, "disagree": 0}, "on_each_pair's_order": {"agree": 1, "disagree": 0}, "mean_difference": -0.204, "mean_absolute_difference_as_percent_of_the_mean_size": 12.3, "mean_absolute_difference_in_changes_between_members_as_percent_of_their_mean_size": 22.2}, "one-shot HSE06 against r²SCAN+rVV10": {"on_each_member's_sign": {"agree": 2, "disagree": 0}, "on_each_pair's_order": {"agree": 1, "disagree": 0}, "mean_difference": 0.23, "mean_absolute_difference_as_percent_of_the_mean_size": 13.9, "mean_absolute_difference_in_changes_between_members_as_percent_of_their_mean_size": 86.9}, "HSE06 against r²SCAN+rVV10": {"on_each_member's_sign": {"agree": 2, "disagree": 0}, "on_each_pair's_order": {"agree": 1, "disagree": 0}, "mean_difference": 0.226, "mean_absolute_difference_as_percent_of_the_mean_size": 13.6, "mean_absolute_difference_in_changes_between_members_as_percent_of_their_mean_size": 87.9}}}, {"quantity": "the mean surface energy of its two faces, against free NH3 at 0 K, in J/m²", "methods_and_checks": ["Single points, in VASP unless another code is named, on r²SCAN+rVV10 structures that the learned potential PET-MAD searched, at 0 K with static nuclei. One-shot HSE06 is HSE06's energy and levels on r²SCAN+rVV10's orbitals, without self-consistency. r²SCAN+rVV10's adsorption energies of water, with no vibrations, against 10 heats measured on oxides' powders: 39% off on average (our mark is 25%), and 10 are too large in size; the changes between them are 59% off (mark 50%), and 26 of 33 go the right way. This missed our marks. r²SCAN+rVV10's adsorption energies of water and ammonia, with no vibrations, against 6 from thermal desorption off single faces of TiO2 and MgO: 24% off on average (our mark is 25%), and 5 are too large in size; the changes between them are 40% off (mark 50%), and 6 of 6 go the right way. This met our marks. r²SCAN+rVV10's surface energies with water, against 7 measured on powders: 62% off on average (our mark is 25%), and 0 are too large in size; the changes between them are 92% off (mark 50%), and 13 of 17 go the right way. This missed our marks. A search with twice the effort, from another seed, found a lower form, by over 0.02 J/m², in 3 of 34 films with an ending or moved ions that keep their phase. The largest gain was 0.09 J/m², or 8% of their mean surface energy. The records give the forms so found, but a film with no such start may have missed as much."], "members": [{"member": "1 × (NH3 taken up) on each face", "r²SCAN+rVV10": 1.051, "r²SCAN": 0.936, "PBEsol": 0.84, "LDA": 0.843, "one-shot HSE06": 0.932, "HSE06": 0.928}, {"member": "2 × (NH3 taken up) on each face", "r²SCAN+rVV10": 0.708, "r²SCAN": 0.699, "PBEsol": 0.59, "LDA": 0.33, "one-shot HSE06": 0.786, "HSE06": 0.779}], "agreement": {"margin": 0.02, "all methods": {"on_each_member's_sign": {"agree": 2, "disagree": 0}, "on_each_pair's_order": {"agree": 1, "disagree": 0}}, "r²SCAN against r²SCAN+rVV10": {"on_each_member's_sign": {"agree": 2, "disagree": 0}, "on_each_pair's_order": {"agree": 1, "disagree": 0}, "mean_difference": -0.062, "mean_absolute_difference_as_percent_of_the_mean_size": 7.0, "mean_absolute_difference_in_changes_between_members_as_percent_of_their_mean_size": 30.9}, "PBEsol against r²SCAN+rVV10": {"on_each_member's_sign": {"agree": 2, "disagree": 0}, "on_each_pair's_order": {"agree": 1, "disagree": 0}, "mean_difference": -0.164, "mean_absolute_difference_as_percent_of_the_mean_size": 18.7, "mean_absolute_difference_in_changes_between_members_as_percent_of_their_mean_size": 27.1}, "LDA against r²SCAN+rVV10": {"on_each_member's_sign": {"agree": 2, "disagree": 0}, "on_each_pair's_order": {"agree": 1, "disagree": 0}, "mean_difference": -0.293, "mean_absolute_difference_as_percent_of_the_mean_size": 33.3, "mean_absolute_difference_in_changes_between_members_as_percent_of_their_mean_size": 49.6}, "one-shot HSE06 against r²SCAN+rVV10": {"on_each_member's_sign": {"agree": 2, "disagree": 0}, "on_each_pair's_order": {"agree": 1, "disagree": 0}, "mean_difference": -0.0205, "mean_absolute_difference_as_percent_of_the_mean_size": 11.2, "mean_absolute_difference_in_changes_between_members_as_percent_of_their_mean_size": 57.4}, "HSE06 against r²SCAN+rVV10": {"on_each_member's_sign": {"agree": 2, "disagree": 0}, "on_each_pair's_order": {"agree": 1, "disagree": 0}, "mean_difference": -0.026, "mean_absolute_difference_as_percent_of_the_mean_size": 11.0, "mean_absolute_difference_in_changes_between_members_as_percent_of_their_mean_size": 56.6}}}, {"quantity": "the film's energy over the compound's usual crystal, against free NH3 at 0 K, in meV per cation", "methods_and_checks": ["Single points, in VASP unless another code is named, on r²SCAN+rVV10 structures that the learned potential PET-MAD searched, at 0 K with static nuclei. One-shot HSE06 is HSE06's energy and levels on r²SCAN+rVV10's orbitals, without self-consistency. r²SCAN+rVV10's adsorption energies of water, with no vibrations, against 10 heats measured on oxides' powders: 39% off on average (our mark is 25%), and 10 are too large in size; the changes between them are 59% off (mark 50%), and 26 of 33 go the right way. This missed our marks. r²SCAN+rVV10's adsorption energies of water and ammonia, with no vibrations, against 6 from thermal desorption off single faces of TiO2 and MgO: 24% off on average (our mark is 25%), and 5 are too large in size; the changes between them are 40% off (mark 50%), and 6 of 6 go the right way. This met our marks. r²SCAN+rVV10's surface energies with water, against 7 measured on powders: 62% off on average (our mark is 25%), and 0 are too large in size; the changes between them are 92% off (mark 50%), and 13 of 17 go the right way. This missed our marks. A search with twice the effort, from another seed, found a lower form, by over 0.02 J/m², in 3 of 34 films with an ending or moved ions that keep their phase. The largest gain was 0.09 J/m², or 8% of their mean surface energy. The records give the forms so found, but a film with no such start may have missed as much."], "members": [{"member": "1 × (NH3 taken up) on each face", "r²SCAN+rVV10": 290.4, "r²SCAN": 258.6, "PBEsol": 232.2, "LDA": 233.0, "one-shot HSE06": 257.6, "HSE06": 256.3}, {"member": "2 × (NH3 taken up) on each face", "r²SCAN+rVV10": 195.6, "r²SCAN": 193.2, "PBEsol": 162.9, "LDA": 91.2, "one-shot HSE06": 217.1, "HSE06": 215.3}], "agreement": {"margin": 3.0, "all methods": {"on_each_member's_sign": {"agree": 2, "disagree": 0}, "on_each_pair's_order": {"agree": 1, "disagree": 0}}, "r²SCAN against r²SCAN+rVV10": {"on_each_member's_sign": {"agree": 2, "disagree": 0}, "on_each_pair's_order": {"agree": 1, "disagree": 0}, "mean_difference": -17.1, "mean_absolute_difference_as_percent_of_the_mean_size": 7.0, "mean_absolute_difference_in_changes_between_members_as_percent_of_their_mean_size": 31.0}, "PBEsol against r²SCAN+rVV10": {"on_each_member's_sign": {"agree": 2, "disagree": 0}, "on_each_pair's_order": {"agree": 1, "disagree": 0}, "mean_difference": -45.4, "mean_absolute_difference_as_percent_of_the_mean_size": 18.7, "mean_absolute_difference_in_changes_between_members_as_percent_of_their_mean_size": 26.9}, "LDA against r²SCAN+rVV10": {"on_each_member's_sign": {"agree": 2, "disagree": 0}, "on_each_pair's_order": {"agree": 1, "disagree": 0}, "mean_difference": -80.9, "mean_absolute_difference_as_percent_of_the_mean_size": 33.3, "mean_absolute_difference_in_changes_between_members_as_percent_of_their_mean_size": 49.6}, "one-shot HSE06 against r²SCAN+rVV10": {"on_each_member's_sign": {"agree": 2, "disagree": 0}, "on_each_pair's_order": {"agree": 1, "disagree": 0}, "mean_difference": -5.65, "mean_absolute_difference_as_percent_of_the_mean_size": 11.2, "mean_absolute_difference_in_changes_between_members_as_percent_of_their_mean_size": 57.3}, "HSE06 against r²SCAN+rVV10": {"on_each_member's_sign": {"agree": 2, "disagree": 0}, "on_each_pair's_order": {"agree": 1, "disagree": 0}, "mean_difference": -7.2, "mean_absolute_difference_as_percent_of_the_mean_size": 11.1, "mean_absolute_difference_in_changes_between_members_as_percent_of_their_mean_size": 56.8}}}, {"quantity": "the energy of the change from the bare film, against free NH3 at 0 K, in eV for each (NH3 taken up)", "methods_and_checks": ["Single points, in VASP unless another code is named, on r²SCAN+rVV10 structures that the learned potential PET-MAD searched, at 0 K with static nuclei. One-shot HSE06 is HSE06's energy and levels on r²SCAN+rVV10's orbitals, without self-consistency. r²SCAN+rVV10's adsorption energies of water, with no vibrations, against 10 heats measured on oxides' powders: 39% off on average (our mark is 25%), and 10 are too large in size; the changes between them are 59% off (mark 50%), and 26 of 33 go the right way. This missed our marks. r²SCAN+rVV10's adsorption energies of water and ammonia, with no vibrations, against 6 from thermal desorption off single faces of TiO2 and MgO: 24% off on average (our mark is 25%), and 5 are too large in size; the changes between them are 40% off (mark 50%), and 6 of 6 go the right way. This met our marks. r²SCAN+rVV10's surface energies with water, against 7 measured on powders: 62% off on average (our mark is 25%), and 0 are too large in size; the changes between them are 92% off (mark 50%), and 13 of 17 go the right way. This missed our marks. A search with twice the effort, from another seed, found a lower form, by over 0.02 J/m², in 3 of 34 films with an ending or moved ions that keep their phase. The largest gain was 0.09 J/m², or 8% of their mean surface energy. The records give the forms so found, but a film with no such start may have missed as much."], "members": [{"member": "1 × (NH3 taken up) on each face", "r²SCAN+rVV10": -1.056, "r²SCAN": -0.876, "PBEsol": -0.921, "LDA": -1.333, "one-shot HSE06": -0.702, "HSE06": -0.708}, {"member": "2 × (NH3 taken up) on each face", "r²SCAN+rVV10": -0.812, "r²SCAN": -0.635, "PBEsol": -0.668, "LDA": -1.092, "one-shot HSE06": -0.472, "HSE06": -0.477}], "agreement": {"margin": 0.03, "all methods": {"on_each_member's_sign": {"agree": 2, "disagree": 0}, "on_each_pair's_order": {"agree": 1, "disagree": 0}}, "r²SCAN against r²SCAN+rVV10": {"on_each_member's_sign": {"agree": 2, "disagree": 0}, "on_each_pair's_order": {"agree": 1, "disagree": 0}, "mean_difference": 0.179, "mean_absolute_difference_as_percent_of_the_mean_size": 19.1, "mean_absolute_difference_in_changes_between_members_as_percent_of_their_mean_size": 1.2}, "PBEsol against r²SCAN+rVV10": {"on_each_member's_sign": {"agree": 2, "disagree": 0}, "on_each_pair's_order": {"agree": 1, "disagree": 0}, "mean_difference": 0.14, "mean_absolute_difference_as_percent_of_the_mean_size": 14.9, "mean_absolute_difference_in_changes_between_members_as_percent_of_their_mean_size": 3.7}, "LDA against r²SCAN+rVV10": {"on_each_member's_sign": {"agree": 2, "disagree": 0}, "on_each_pair's_order": {"agree": 1, "disagree": 0}, "mean_difference": -0.278, "mean_absolute_difference_as_percent_of_the_mean_size": 29.8, "mean_absolute_difference_in_changes_between_members_as_percent_of_their_mean_size": 1.2}, "one-shot HSE06 against r²SCAN+rVV10": {"on_each_member's_sign": {"agree": 2, "disagree": 0}, "on_each_pair's_order": {"agree": 1, "disagree": 0}, "mean_difference": 0.347, "mean_absolute_difference_as_percent_of_the_mean_size": 37.2, "mean_absolute_difference_in_changes_between_members_as_percent_of_their_mean_size": 5.7}, "HSE06 against r²SCAN+rVV10": {"on_each_member's_sign": {"agree": 2, "disagree": 0}, "on_each_pair's_order": {"agree": 1, "disagree": 0}, "mean_difference": 0.342, "mean_absolute_difference_as_percent_of_the_mean_size": 36.6, "mean_absolute_difference_in_changes_between_members_as_percent_of_their_mean_size": 5.3}}}, {"quantity": "the mean surface energy of its two faces, against free HF and H2O at 0 K, in J/m²", "methods_and_checks": ["Single points, in VASP unless another code is named, on r²SCAN+rVV10 structures that the learned potential PET-MAD searched, at 0 K with static nuclei. One-shot HSE06 is HSE06's energy and levels on r²SCAN+rVV10's orbitals, without self-consistency. It hasn't been checked against measurements. A search with twice the effort, from another seed, found a lower form, by over 0.02 J/m², in 3 of 34 films with an ending or moved ions that keep their phase. The largest gain was 0.09 J/m², or 8% of their mean surface energy. The records give the forms so found, but a film with no such start may have missed as much."], "members": [{"member": "1 × (O replaced by 2 F) on each face", "r²SCAN+rVV10": 0.371, "r²SCAN": 0.182, "PBEsol": 0.244, "LDA": 0.308, "one-shot HSE06": 0.192, "HSE06": 0.189}, {"member": "2 × (O replaced by 2 F) on each face", "r²SCAN+rVV10": -1.071, "r²SCAN": -1.203, "PBEsol": -0.991, "LDA": -1.133, "one-shot HSE06": -1.053, "HSE06": -1.059}], "agreement": {"margin": 0.02, "all methods": {"on_each_member's_sign": {"agree": 2, "disagree": 0}, "on_each_pair's_order": {"agree": 1, "disagree": 0}}, "r²SCAN against r²SCAN+rVV10": {"on_each_member's_sign": {"agree": 2, "disagree": 0}, "on_each_pair's_order": {"agree": 1, "disagree": 0}, "mean_difference": -0.161, "mean_absolute_difference_as_percent_of_the_mean_size": 22.3, "mean_absolute_difference_in_changes_between_members_as_percent_of_their_mean_size": 4.0}, "PBEsol against r²SCAN+rVV10": {"on_each_member's_sign": {"agree": 2, "disagree": 0}, "on_each_pair's_order": {"agree": 1, "disagree": 0}, "mean_difference": -0.0235, "mean_absolute_difference_as_percent_of_the_mean_size": 14.4, "mean_absolute_difference_in_changes_between_members_as_percent_of_their_mean_size": 14.4}, "LDA against r²SCAN+rVV10": {"on_each_member's_sign": {"agree": 2, "disagree": 0}, "on_each_pair's_order": {"agree": 1, "disagree": 0}, "mean_difference": -0.0625, "mean_absolute_difference_as_percent_of_the_mean_size": 8.7, "mean_absolute_difference_in_changes_between_members_as_percent_of_their_mean_size": 0.1}, "one-shot HSE06 against r²SCAN+rVV10": {"on_each_member's_sign": {"agree": 2, "disagree": 0}, "on_each_pair's_order": {"agree": 1, "disagree": 0}, "mean_difference": -0.0805, "mean_absolute_difference_as_percent_of_the_mean_size": 13.7, "mean_absolute_difference_in_changes_between_members_as_percent_of_their_mean_size": 13.7}, "HSE06 against r²SCAN+rVV10": {"on_each_member's_sign": {"agree": 2, "disagree": 0}, "on_each_pair's_order": {"agree": 1, "disagree": 0}, "mean_difference": -0.085, "mean_absolute_difference_as_percent_of_the_mean_size": 13.5, "mean_absolute_difference_in_changes_between_members_as_percent_of_their_mean_size": 13.5}}}, {"quantity": "the film's energy over the compound's usual crystal, against free HF and H2O at 0 K, in meV per cation", "methods_and_checks": ["Single points, in VASP unless another code is named, on r²SCAN+rVV10 structures that the learned potential PET-MAD searched, at 0 K with static nuclei. One-shot HSE06 is HSE06's energy and levels on r²SCAN+rVV10's orbitals, without self-consistency. It hasn't been checked against measurements. A search with twice the effort, from another seed, found a lower form, by over 0.02 J/m², in 3 of 34 films with an ending or moved ions that keep their phase. The largest gain was 0.09 J/m², or 8% of their mean surface energy. The records give the forms so found, but a film with no such start may have missed as much."], "members": [{"member": "1 × (O replaced by 2 F) on each face", "r²SCAN+rVV10": 102.6, "r²SCAN": 50.2, "PBEsol": 67.5, "LDA": 85.0, "one-shot HSE06": 53.2, "HSE06": 52.2}, {"member": "2 × (O replaced by 2 F) on each face", "r²SCAN+rVV10": -295.9, "r²SCAN": -332.3, "PBEsol": -273.7, "LDA": -313.0, "one-shot HSE06": -291.0, "HSE06": -292.5}], "agreement": {"margin": 3.0, "all methods": {"on_each_member's_sign": {"agree": 2, "disagree": 0}, "on_each_pair's_order": {"agree": 1, "disagree": 0}}, "r²SCAN against r²SCAN+rVV10": {"on_each_member's_sign": {"agree": 2, "disagree": 0}, "on_each_pair's_order": {"agree": 1, "disagree": 0}, "mean_difference": -44.4, "mean_absolute_difference_as_percent_of_the_mean_size": 22.3, "mean_absolute_difference_in_changes_between_members_as_percent_of_their_mean_size": 4.0}, "PBEsol against r²SCAN+rVV10": {"on_each_member's_sign": {"agree": 2, "disagree": 0}, "on_each_pair's_order": {"agree": 1, "disagree": 0}, "mean_difference": -6.45, "mean_absolute_difference_as_percent_of_the_mean_size": 14.4, "mean_absolute_difference_in_changes_between_members_as_percent_of_their_mean_size": 14.4}, "LDA against r²SCAN+rVV10": {"on_each_member's_sign": {"agree": 2, "disagree": 0}, "on_each_pair's_order": {"agree": 1, "disagree": 0}, "mean_difference": -17.4, "mean_absolute_difference_as_percent_of_the_mean_size": 8.7, "mean_absolute_difference_in_changes_between_members_as_percent_of_their_mean_size": 0.1}, "one-shot HSE06 against r²SCAN+rVV10": {"on_each_member's_sign": {"agree": 2, "disagree": 0}, "on_each_pair's_order": {"agree": 1, "disagree": 0}, "mean_difference": -22.3, "mean_absolute_difference_as_percent_of_the_mean_size": 13.6, "mean_absolute_difference_in_changes_between_members_as_percent_of_their_mean_size": 13.6}, "HSE06 against r²SCAN+rVV10": {"on_each_member's_sign": {"agree": 2, "disagree": 0}, "on_each_pair's_order": {"agree": 1, "disagree": 0}, "mean_difference": -23.5, "mean_absolute_difference_as_percent_of_the_mean_size": 13.5, "mean_absolute_difference_in_changes_between_members_as_percent_of_their_mean_size": 13.5}}}, {"quantity": "the energy of the change from the bare film, against free HF and H2O at 0 K, in eV for each (O replaced by 2 F)", "methods_and_checks": ["Single points, in VASP unless another code is named, on r²SCAN+rVV10 structures that the learned potential PET-MAD searched, at 0 K with static nuclei. One-shot HSE06 is HSE06's energy and levels on r²SCAN+rVV10's orbitals, without self-consistency. It hasn't been checked against measurements. A search with twice the effort, from another seed, found a lower form, by over 0.02 J/m², in 3 of 34 films with an ending or moved ions that keep their phase. The largest gain was 0.09 J/m², or 8% of their mean surface energy. The records give the forms so found, but a film with no such start may have missed as much."], "members": [{"member": "1 × (O replaced by 2 F) on each face", "r²SCAN+rVV10": -2.183, "r²SCAN": -2.127, "PBEsol": -1.909, "LDA": -2.221, "one-shot HSE06": -1.929, "HSE06": -1.933}, {"member": "2 × (O replaced by 2 F) on each face", "r²SCAN+rVV10": -2.287, "r²SCAN": -2.211, "PBEsol": -1.978, "LDA": -2.305, "one-shot HSE06": -1.997, "HSE06": -2.001}], "agreement": {"margin": 0.03, "all methods": {"on_each_member's_sign": {"agree": 2, "disagree": 0}, "on_each_pair's_order": {"agree": 1, "disagree": 0}}, "r²SCAN against r²SCAN+rVV10": {"on_each_member's_sign": {"agree": 2, "disagree": 0}, "on_each_pair's_order": {"agree": 1, "disagree": 0}, "mean_difference": 0.066, "mean_absolute_difference_as_percent_of_the_mean_size": 3.0, "mean_absolute_difference_in_changes_between_members_as_percent_of_their_mean_size": 19.2}, "PBEsol against r²SCAN+rVV10": {"on_each_member's_sign": {"agree": 2, "disagree": 0}, "on_each_pair's_order": {"agree": 1, "disagree": 0}, "mean_difference": 0.291, "mean_absolute_difference_as_percent_of_the_mean_size": 13.0, "mean_absolute_difference_in_changes_between_members_as_percent_of_their_mean_size": 33.7}, "LDA against r²SCAN+rVV10": {"on_each_member's_sign": {"agree": 2, "disagree": 0}, "on_each_pair's_order": {"agree": 1, "disagree": 0}, "mean_difference": -0.028, "mean_absolute_difference_as_percent_of_the_mean_size": 1.3, "mean_absolute_difference_in_changes_between_members_as_percent_of_their_mean_size": 19.2}, "one-shot HSE06 against r²SCAN+rVV10": {"on_each_member's_sign": {"agree": 2, "disagree": 0}, "on_each_pair's_order": {"agree": 1, "disagree": 0}, "mean_difference": 0.272, "mean_absolute_difference_as_percent_of_the_mean_size": 12.2, "mean_absolute_difference_in_changes_between_members_as_percent_of_their_mean_size": 34.6}, "HSE06 against r²SCAN+rVV10": {"on_each_member's_sign": {"agree": 2, "disagree": 0}, "on_each_pair's_order": {"agree": 1, "disagree": 0}, "mean_difference": 0.268, "mean_absolute_difference_as_percent_of_the_mean_size": 12.0, "mean_absolute_difference_in_changes_between_members_as_percent_of_their_mean_size": 34.6}}}, {"quantity": "the mean surface energy of its two faces, against free NH3 and H2O at 0 K, in J/m²", "methods_and_checks": ["Single points, in VASP unless another code is named, on r²SCAN+rVV10 structures that the learned potential PET-MAD searched, at 0 K with static nuclei. One-shot HSE06 is HSE06's energy and levels on r²SCAN+rVV10's orbitals, without self-consistency. It hasn't been checked against measurements. A search with twice the effort, from another seed, found a lower form, by over 0.02 J/m², in 3 of 34 films with an ending or moved ions that keep their phase. The largest gain was 0.09 J/m², or 8% of their mean surface energy. The records give the forms so found, but a film with no such start may have missed as much."], "members": [{"member": "1 × (O replaced by NH) on each face", "r²SCAN+rVV10": 2.366, "r²SCAN": 2.165, "PBEsol": 2.048, "LDA": 2.281, "one-shot HSE06": 2.015, "HSE06": 2.014}, {"member": "2 × (O replaced by NH) on each face", "r²SCAN+rVV10": 2.965, "r²SCAN": 2.791, "PBEsol": 2.551, "LDA": 2.774, "one-shot HSE06": 2.557, "HSE06": 2.556}, {"member": "1 × (3 O replaced by 2 N) on each face", "r²SCAN+rVV10": 5.355, "r²SCAN": 5.103, "PBEsol": 4.608, "LDA": 5.001, "one-shot HSE06": 4.705, "HSE06": 4.701}], "agreement": {"margin": 0.02, "all methods": {"on_each_member's_sign": {"agree": 3, "disagree": 0}, "on_each_pair's_order": {"agree": 3, "disagree": 0}}, "r²SCAN against r²SCAN+rVV10": {"on_each_member's_sign": {"agree": 3, "disagree": 0}, "on_each_pair's_order": {"agree": 3, "disagree": 0}, "mean_difference": -0.209, "mean_absolute_difference_as_percent_of_the_mean_size": 5.9, "mean_absolute_difference_in_changes_between_members_as_percent_of_their_mean_size": 2.6}, "PBEsol against r²SCAN+rVV10": {"on_each_member's_sign": {"agree": 3, "disagree": 0}, "on_each_pair's_order": {"agree": 3, "disagree": 0}, "mean_difference": -0.493, "mean_absolute_difference_as_percent_of_the_mean_size": 13.8, "mean_absolute_difference_in_changes_between_members_as_percent_of_their_mean_size": 14.4}, "LDA against r²SCAN+rVV10": {"on_each_member's_sign": {"agree": 3, "disagree": 0}, "on_each_pair's_order": {"agree": 3, "disagree": 0}, "mean_difference": -0.21, "mean_absolute_difference_as_percent_of_the_mean_size": 5.9, "mean_absolute_difference_in_changes_between_members_as_percent_of_their_mean_size": 9.0}, "one-shot HSE06 against r²SCAN+rVV10": {"on_each_member's_sign": {"agree": 3, "disagree": 0}, "on_each_pair's_order": {"agree": 3, "disagree": 0}, "mean_difference": -0.47, "mean_absolute_difference_as_percent_of_the_mean_size": 13.2, "mean_absolute_difference_in_changes_between_members_as_percent_of_their_mean_size": 10.0}, "HSE06 against r²SCAN+rVV10": {"on_each_member's_sign": {"agree": 3, "disagree": 0}, "on_each_pair's_order": {"agree": 3, "disagree": 0}, "mean_difference": -0.472, "mean_absolute_difference_as_percent_of_the_mean_size": 13.2, "mean_absolute_difference_in_changes_between_members_as_percent_of_their_mean_size": 10.1}}}, {"quantity": "the film's energy over the compound's usual crystal, against free NH3 and H2O at 0 K, in meV per cation", "methods_and_checks": ["Single points, in VASP unless another code is named, on r²SCAN+rVV10 structures that the learned potential PET-MAD searched, at 0 K with static nuclei. One-shot HSE06 is HSE06's energy and levels on r²SCAN+rVV10's orbitals, without self-consistency. It hasn't been checked against measurements. A search with twice the effort, from another seed, found a lower form, by over 0.02 J/m², in 3 of 34 films with an ending or moved ions that keep their phase. The largest gain was 0.09 J/m², or 8% of their mean surface energy. The records give the forms so found, but a film with no such start may have missed as much."], "members": [{"member": "1 × (O replaced by NH) on each face", "r²SCAN+rVV10": 653.7, "r²SCAN": 598.2, "PBEsol": 565.8, "LDA": 630.3, "one-shot HSE06": 556.6, "HSE06": 556.5}, {"member": "2 × (O replaced by NH) on each face", "r²SCAN+rVV10": 819.3, "r²SCAN": 771.3, "PBEsol": 704.8, "LDA": 766.6, "one-shot HSE06": 706.6, "HSE06": 706.3}, {"member": "1 × (3 O replaced by 2 N) on each face", "r²SCAN+rVV10": 1479.5, "r²SCAN": 1409.9, "PBEsol": 1273.2, "LDA": 1381.8, "one-shot HSE06": 1300.0, "HSE06": 1299.0}], "agreement": {"margin": 3.0, "all methods": {"on_each_member's_sign": {"agree": 3, "disagree": 0}, "on_each_pair's_order": {"agree": 3, "disagree": 0}}, "r²SCAN against r²SCAN+rVV10": {"on_each_member's_sign": {"agree": 3, "disagree": 0}, "on_each_pair's_order": {"agree": 3, "disagree": 0}, "mean_difference": -57.7, "mean_absolute_difference_as_percent_of_the_mean_size": 5.9, "mean_absolute_difference_in_changes_between_members_as_percent_of_their_mean_size": 2.6}, "PBEsol against r²SCAN+rVV10": {"on_each_member's_sign": {"agree": 3, "disagree": 0}, "on_each_pair's_order": {"agree": 3, "disagree": 0}, "mean_difference": -136.0, "mean_absolute_difference_as_percent_of_the_mean_size": 13.8, "mean_absolute_difference_in_changes_between_members_as_percent_of_their_mean_size": 14.3}, "LDA against r²SCAN+rVV10": {"on_each_member's_sign": {"agree": 3, "disagree": 0}, "on_each_pair's_order": {"agree": 3, "disagree": 0}, "mean_difference": -57.9, "mean_absolute_difference_as_percent_of_the_mean_size": 5.9, "mean_absolute_difference_in_changes_between_members_as_percent_of_their_mean_size": 9.0}, "one-shot HSE06 against r²SCAN+rVV10": {"on_each_member's_sign": {"agree": 3, "disagree": 0}, "on_each_pair's_order": {"agree": 3, "disagree": 0}, "mean_difference": -130.0, "mean_absolute_difference_as_percent_of_the_mean_size": 13.2, "mean_absolute_difference_in_changes_between_members_as_percent_of_their_mean_size": 10.0}, "HSE06 against r²SCAN+rVV10": {"on_each_member's_sign": {"agree": 3, "disagree": 0}, "on_each_pair's_order": {"agree": 3, "disagree": 0}, "mean_difference": -130.0, "mean_absolute_difference_as_percent_of_the_mean_size": 13.2, "mean_absolute_difference_in_changes_between_members_as_percent_of_their_mean_size": 10.1}}}, {"quantity": "the energy of the change from the bare film, against free NH3 and H2O at 0 K, in eV for each (O replaced by NH)", "methods_and_checks": ["Single points, in VASP unless another code is named, on r²SCAN+rVV10 structures that the learned potential PET-MAD searched, at 0 K with static nuclei. One-shot HSE06 is HSE06's energy and levels on r²SCAN+rVV10's orbitals, without self-consistency. It hasn't been checked against measurements. A search with twice the effort, from another seed, found a lower form, by over 0.02 J/m², in 3 of 34 films with an ending or moved ions that keep their phase. The largest gain was 0.09 J/m², or 8% of their mean surface energy. The records give the forms so found, but a film with no such start may have missed as much."], "members": [{"member": "1 × (O replaced by NH) on each face", "r²SCAN+rVV10": 1.124, "r²SCAN": 1.161, "PBEsol": 1.08, "LDA": 1.051, "one-shot HSE06": 1.092, "HSE06": 1.093}, {"member": "2 × (O replaced by NH) on each face", "r²SCAN+rVV10": 1.059, "r²SCAN": 1.1, "PBEsol": 0.957, "LDA": 0.934, "one-shot HSE06": 0.996, "HSE06": 0.996}], "agreement": {"margin": 0.03, "all methods": {"on_each_member's_sign": {"agree": 2, "disagree": 0}, "on_each_pair's_order": {"agree": 1, "disagree": 0}}, "r²SCAN against r²SCAN+rVV10": {"on_each_member's_sign": {"agree": 2, "disagree": 0}, "on_each_pair's_order": {"agree": 1, "disagree": 0}, "mean_difference": 0.039, "mean_absolute_difference_as_percent_of_the_mean_size": 3.6, "mean_absolute_difference_in_changes_between_members_as_percent_of_their_mean_size": 6.2}, "PBEsol against r²SCAN+rVV10": {"on_each_member's_sign": {"agree": 2, "disagree": 0}, "on_each_pair's_order": {"agree": 1, "disagree": 0}, "mean_difference": -0.073, "mean_absolute_difference_as_percent_of_the_mean_size": 6.7, "mean_absolute_difference_in_changes_between_members_as_percent_of_their_mean_size": 89.2}, "LDA against r²SCAN+rVV10": {"on_each_member's_sign": {"agree": 2, "disagree": 0}, "on_each_pair's_order": {"agree": 1, "disagree": 0}, "mean_difference": -0.099, "mean_absolute_difference_as_percent_of_the_mean_size": 9.1, "mean_absolute_difference_in_changes_between_members_as_percent_of_their_mean_size": 80.0}, "one-shot HSE06 against r²SCAN+rVV10": {"on_each_member's_sign": {"agree": 2, "disagree": 0}, "on_each_pair's_order": {"agree": 1, "disagree": 0}, "mean_difference": -0.0475, "mean_absolute_difference_as_percent_of_the_mean_size": 4.4, "mean_absolute_difference_in_changes_between_members_as_percent_of_their_mean_size": 47.7}, "HSE06 against r²SCAN+rVV10": {"on_each_member's_sign": {"agree": 2, "disagree": 0}, "on_each_pair's_order": {"agree": 1, "disagree": 0}, "mean_difference": -0.047, "mean_absolute_difference_as_percent_of_the_mean_size": 4.3, "mean_absolute_difference_in_changes_between_members_as_percent_of_their_mean_size": 49.2}}}, {"quantity": "the mean surface energy of its two faces, against free O2 at 0 K, in J/m²", "methods_and_checks": ["Single points, in VASP unless another code is named, on r²SCAN+rVV10 structures that the learned potential PET-MAD searched, at 0 K with static nuclei. One-shot HSE06 is HSE06's energy and levels on r²SCAN+rVV10's orbitals, without self-consistency. It hasn't been checked against measurements. A search with twice the effort, from another seed, found a lower form, by over 0.02 J/m², in 3 of 34 films with an ending or moved ions that keep their phase. The largest gain was 0.09 J/m², or 8% of their mean surface energy. The records give the forms so found, but a film with no such start may have missed as much."], "members": [{"member": "1 × (O added as a peroxide) on each face", "r²SCAN+rVV10": 1.584, "r²SCAN": 1.433, "PBEsol": 1.27, "LDA": 1.339, "one-shot HSE06": 1.424, "HSE06": 1.419}, {"member": "2 × (O added as a peroxide) on each face", "r²SCAN+rVV10": 1.617, "r²SCAN": 1.545, "PBEsol": 1.285, "LDA": 1.138, "one-shot HSE06": 1.641, "HSE06": 1.632}], "agreement": {"margin": 0.02, "all methods": {"on_each_member's_sign": {"agree": 2, "disagree": 0}, "on_each_pair's_order": {"agree": 0, "disagree": 1}}, "r²SCAN against r²SCAN+rVV10": {"on_each_member's_sign": {"agree": 2, "disagree": 0}, "on_each_pair's_order": {"agree": 1, "disagree": 0}, "mean_difference": -0.112, "mean_absolute_difference_as_percent_of_the_mean_size": 7.0, "mean_absolute_difference_in_changes_between_members_as_percent_of_their_mean_size": 239.4}, "PBEsol against r²SCAN+rVV10": {"on_each_member's_sign": {"agree": 2, "disagree": 0}, "on_each_pair's_order": {"agree": 0, "disagree": 0, "too_close_to_tell": 1}, "mean_difference": -0.323, "mean_absolute_difference_as_percent_of_the_mean_size": 20.2, "mean_absolute_difference_in_changes_between_members_as_percent_of_their_mean_size": 54.5}, "LDA against r²SCAN+rVV10": {"on_each_member's_sign": {"agree": 2, "disagree": 0}, "on_each_pair's_order": {"agree": 0, "disagree": 1}, "mean_difference": -0.362, "mean_absolute_difference_as_percent_of_the_mean_size": 22.6, "mean_absolute_difference_in_changes_between_members_as_percent_of_their_mean_size": 709.1}, "one-shot HSE06 against r²SCAN+rVV10": {"on_each_member's_sign": {"agree": 2, "disagree": 0}, "on_each_pair's_order": {"agree": 1, "disagree": 0}, "mean_difference": -0.068, "mean_absolute_difference_as_percent_of_the_mean_size": 5.7, "mean_absolute_difference_in_changes_between_members_as_percent_of_their_mean_size": 557.6}, "HSE06 against r²SCAN+rVV10": {"on_each_member's_sign": {"agree": 2, "disagree": 0}, "on_each_pair's_order": {"agree": 1, "disagree": 0}, "mean_difference": -0.075, "mean_absolute_difference_as_percent_of_the_mean_size": 5.6, "mean_absolute_difference_in_changes_between_members_as_percent_of_their_mean_size": 545.5}}}, {"quantity": "the film's energy over the compound's usual crystal, against free O2 at 0 K, in meV per cation", "methods_and_checks": ["Single points, in VASP unless another code is named, on r²SCAN+rVV10 structures that the learned potential PET-MAD searched, at 0 K with static nuclei. One-shot HSE06 is HSE06's energy and levels on r²SCAN+rVV10's orbitals, without self-consistency. It hasn't been checked against measurements. A search with twice the effort, from another seed, found a lower form, by over 0.02 J/m², in 3 of 34 films with an ending or moved ions that keep their phase. The largest gain was 0.09 J/m², or 8% of their mean surface energy. The records give the forms so found, but a film with no such start may have missed as much."], "members": [{"member": "1 × (O added as a peroxide) on each face", "r²SCAN+rVV10": 437.6, "r²SCAN": 396.0, "PBEsol": 350.8, "LDA": 369.9, "one-shot HSE06": 393.4, "HSE06": 392.0}, {"member": "2 × (O added as a peroxide) on each face", "r²SCAN+rVV10": 446.7, "r²SCAN": 426.9, "PBEsol": 355.1, "LDA": 314.4, "one-shot HSE06": 453.4, "HSE06": 451.1}], "agreement": {"margin": 3.0, "all methods": {"on_each_member's_sign": {"agree": 2, "disagree": 0}, "on_each_pair's_order": {"agree": 0, "disagree": 1}}, "r²SCAN against r²SCAN+rVV10": {"on_each_member's_sign": {"agree": 2, "disagree": 0}, "on_each_pair's_order": {"agree": 1, "disagree": 0}, "mean_difference": -30.7, "mean_absolute_difference_as_percent_of_the_mean_size": 6.9, "mean_absolute_difference_in_changes_between_members_as_percent_of_their_mean_size": 239.6}, "PBEsol against r²SCAN+rVV10": {"on_each_member's_sign": {"agree": 2, "disagree": 0}, "on_each_pair's_order": {"agree": 1, "disagree": 0}, "mean_difference": -89.2, "mean_absolute_difference_as_percent_of_the_mean_size": 20.2, "mean_absolute_difference_in_changes_between_members_as_percent_of_their_mean_size": 52.7}, "LDA against r²SCAN+rVV10": {"on_each_member's_sign": {"agree": 2, "disagree": 0}, "on_each_pair's_order": {"agree": 0, "disagree": 1}, "mean_difference": -100.0, "mean_absolute_difference_as_percent_of_the_mean_size": 22.6, "mean_absolute_difference_in_changes_between_members_as_percent_of_their_mean_size": 709.9}, "one-shot HSE06 against r²SCAN+rVV10": {"on_each_member's_sign": {"agree": 2, "disagree": 0}, "on_each_pair's_order": {"agree": 1, "disagree": 0}, "mean_difference": -18.8, "mean_absolute_difference_as_percent_of_the_mean_size": 5.8, "mean_absolute_difference_in_changes_between_members_as_percent_of_their_mean_size": 559.3}, "HSE06 against r²SCAN+rVV10": {"on_each_member's_sign": {"agree": 2, "disagree": 0}, "on_each_pair's_order": {"agree": 1, "disagree": 0}, "mean_difference": -20.6, "mean_absolute_difference_as_percent_of_the_mean_size": 5.7, "mean_absolute_difference_in_changes_between_members_as_percent_of_their_mean_size": 549.5}}}, {"quantity": "the energy of the change from the bare film, against free O2 at 0 K, in eV for each (O added as a peroxide)", "methods_and_checks": ["Single points, in VASP unless another code is named, on r²SCAN+rVV10 structures that the learned potential PET-MAD searched, at 0 K with static nuclei. One-shot HSE06 is HSE06's energy and levels on r²SCAN+rVV10's orbitals, without self-consistency. It hasn't been checked against measurements. A search with twice the effort, from another seed, found a lower form, by over 0.02 J/m², in 3 of 34 films with an ending or moved ions that keep their phase. The largest gain was 0.09 J/m², or 8% of their mean surface energy. The records give the forms so found, but a film with no such start may have missed as much."], "members": [{"member": "1 × (O added as a peroxide) on each face", "r²SCAN+rVV10": -0.173, "r²SCAN": -0.052, "PBEsol": -0.209, "LDA": -0.512, "one-shot HSE06": 0.113, "HSE06": 0.106}, {"member": "2 × (O added as a peroxide) on each face", "r²SCAN+rVV10": -0.059, "r²SCAN": 0.067, "PBEsol": -0.092, "LDA": -0.422, "one-shot HSE06": 0.236, "HSE06": 0.23}], "agreement": {"margin": 0.03, "all methods": {"on_each_member's_sign": {"agree": 0, "disagree": 2}, "on_each_pair's_order": {"agree": 1, "disagree": 0}}, "r²SCAN against r²SCAN+rVV10": {"on_each_member's_sign": {"agree": 1, "disagree": 1}, "on_each_pair's_order": {"agree": 1, "disagree": 0}, "mean_difference": 0.123, "mean_absolute_difference_as_percent_of_the_mean_size": 106.5, "mean_absolute_difference_in_changes_between_members_as_percent_of_their_mean_size": 4.4}, "PBEsol against r²SCAN+rVV10": {"on_each_member's_sign": {"agree": 2, "disagree": 0}, "on_each_pair's_order": {"agree": 1, "disagree": 0}, "mean_difference": -0.0345, "mean_absolute_difference_as_percent_of_the_mean_size": 29.7, "mean_absolute_difference_in_changes_between_members_as_percent_of_their_mean_size": 2.6}, "LDA against r²SCAN+rVV10": {"on_each_member's_sign": {"agree": 2, "disagree": 0}, "on_each_pair's_order": {"agree": 1, "disagree": 0}, "mean_difference": -0.351, "mean_absolute_difference_as_percent_of_the_mean_size": 302.6, "mean_absolute_difference_in_changes_between_members_as_percent_of_their_mean_size": 21.1}, "one-shot HSE06 against r²SCAN+rVV10": {"on_each_member's_sign": {"agree": 0, "disagree": 2}, "on_each_pair's_order": {"agree": 1, "disagree": 0}, "mean_difference": 0.29, "mean_absolute_difference_as_percent_of_the_mean_size": 250.4, "mean_absolute_difference_in_changes_between_members_as_percent_of_their_mean_size": 7.9}, "HSE06 against r²SCAN+rVV10": {"on_each_member's_sign": {"agree": 0, "disagree": 2}, "on_each_pair's_order": {"agree": 1, "disagree": 0}, "mean_difference": 0.284, "mean_absolute_difference_as_percent_of_the_mean_size": 244.8, "mean_absolute_difference_in_changes_between_members_as_percent_of_their_mean_size": 8.8}}}]}